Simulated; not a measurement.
{"material": "amorphous Hf₅₀Al₂₅La₂₅ oxynitride with 11% N", "nominal_atomic_percent": {"Al": 9.4, "Hf": 18.81, "La": 9.4, "N": 6.86, "O": 55.53}, "how_its_cells_were_made": "The learned potential PET-MAD-S 1.6 cooled 6 melts of about 101 atoms (starting temperature 4200 to 4500 K) at 92 to 99 K/ps, with its pressure corrected to DFT's, to 45% of their starting temperature, and then to 300 K in a few ps. VASP, in r²SCAN+rVV10 without spin, then relaxed each glass's atoms and volume at 0 K. Springs kept the hot anions from pairing. So fast a quench leaves more disorder than a real glass has, and the composition may really crystallise or unmix.", "cell": "Number 6 of 6. One cell's values scatter about the glass's.", "atoms_in_the_cell": {"Al": 10, "Hf": 19, "La": 9, "N": 7, "O": 56}, "structure": {"method": "A learned potential's quench, last relaxed in r²SCAN+rVV10 by our DFT code.", "cubic_cell_side_angstrom": 11.063, "positions_angstrom": {"Al": [[0.07, 9.98, 2.5], [4.15, 10.56, 9.82], [5.26, 0.9, 6.96], [7.53, 0.32, 5.91], [3.84, 1.99, 0.8], [9.97, 10.55, 8.1], [2.35, 10.81, 4.25], [0.95, 9.75, 10.52], [0.18, 1.44, 9.22], [7.55, 4.65, 4.26]], "Hf": [[3.73, 9.92, 2.0], [6.34, 7.71, 2.81], [10.09, 7.11, 8.99], [4.49, 7.51, 10.34], [4.82, 5.12, 2.3], [6.96, 6.23, 7.66], [7.23, 3.02, 0.87], [9.92, 3.93, 10.78], [9.19, 1.71, 2.62], [1.46, 7.46, 4.41], [2.68, 2.53, 7.02], [8.23, 2.83, 7.99], [7.35, 9.0, 9.09], [7.14, 6.26, 0.1], [2.2, 10.3, 7.51], [2.69, 6.31, 7.59], [5.06, 4.46, 5.91], [7.72, 10.17, 1.24], [5.4, 4.01, 9.43]], "La": [[10.64, 1.32, 5.62], [2.21, 4.26, 10.41], [10.71, 5.06, 6.18], [1.53, 7.19, 1.11], [5.76, 1.64, 3.72], [1.79, 3.64, 3.2], [9.65, 6.18, 2.38], [4.91, 8.35, 5.63], [8.93, 8.31, 5.76]], "N": [[5.38, 9.2, 9.69], [5.76, 6.06, 9.44], [8.1, 7.21, 9.63], [8.45, 4.92, 0.7], [9.25, 2.31, 0.68], [3.4, 4.25, 7.89], [2.81, 9.06, 3.77]], "O": [[10.94, 10.85, 9.7], [0.94, 5.88, 3.24], [4.13, 4.23, 4.05], [6.74, 5.76, 5.61], [10.72, 2.56, 3.53], [2.85, 8.45, 7.06], [0.2, 5.26, 0.49], [3.08, 5.33, 1.44], [7.92, 7.97, 1.44], [8.27, 0.91, 4.45], [6.98, 2.79, 9.85], [11.03, 7.56, 5.6], [4.05, 2.77, 10.28], [7.15, 0.97, 1.74], [5.85, 4.56, 0.41], [9.5, 10.62, 2.13], [2.64, 0.35, 5.87], [6.94, 1.31, 7.31], [4.05, 0.27, 0.37], [3.36, 8.47, 0.69], [3.46, 0.61, 3.13], [2.45, 9.97, 9.56], [9.49, 8.87, 8.32], [5.09, 2.78, 1.83], [9.02, 6.44, 7.23], [0.46, 2.95, 9.93], [9.75, 1.35, 8.24], [4.67, 6.92, 3.57], [4.71, 6.36, 6.87], [1.32, 3.09, 5.76], [5.42, 6.95, 1.02], [4.17, 0.3, 8.19], [11.05, 8.25, 2.86], [4.52, 2.32, 6.2], [7.07, 8.56, 4.39], [6.88, 5.68, 2.87], [6.47, 4.12, 7.64], [9.24, 3.16, 6.33], [2.29, 2.65, 1.24], [5.74, 9.63, 2.13], [9.22, 4.32, 8.92], [0.31, 10.33, 7.03], [2.83, 6.62, 9.68], [0.64, 6.05, 8.16], [1.59, 1.33, 8.17], [5.81, 10.87, 5.66], [0.23, 8.12, 10.34], [2.15, 6.03, 5.68], [7.83, 3.23, 2.91], [9.15, 5.43, 4.4], [8.81, 10.54, 6.67], [6.51, 3.41, 5.0], [6.84, 8.24, 7.22], [0.61, 10.94, 3.89], [8.03, 10.32, 10.43], [1.24, 10.01, 1.17]]}}, "density": {"method": "The volume that VASP's r²SCAN+rVV10 gave after the learned potential's quench.", "known_error": "It was 4% from the measured density (root mean square) in 45 oxide glasses and dense films.", "g_per_cm3": 7.24}, "thermal_conductivity": {"method": "Calculated by the harmonic theory of Allen and Feldman, in r²SCAN+rVV10 without spin, by our plane-wave PAW DFT code. That relaxed the cell's atoms again at its volume, to 0.003 eV/Å, and found its force constants by perturbation theory, at 500 eV and Γ. They were interpolated to 4×4×4 wavevectors, with the long-ranged forces of the Born charges. A mode's diffusivity sums its couplings to the others by the heat flux, and we gave that sum's delta function a Gaussian's standard deviation of 1.1 meV, which is four spacings of the lower half of the modes. The modes have Bose–Einstein statistics, and the structure is frozen at every temperature. Anharmonicity, the long free paths of sound waves, any electrons' heat and a film's interfaces are left out.", "known_error": "It usually reads low, and it failed its check on films. For about 55 bulk oxide glasses at room temperature, it gave a median 0.8 of the measured value, and 0.65 to 1.1 for eight in ten. About a quarter of those were measured as diffusivities, which we multiplied by our own heat capacities. For 19 oxide and nitride films the median was 0.8 too, but that range was 0.5 to 1.6, and it predicted the changes between one laboratory's films no better than assuming none. In–Zn and In–Ga–Zn oxides read 0.45 to 0.75, and no oxide of Hf or Zr could be checked. Other temperatures are nearly unchecked, and the cold values can be much lower still, as Si₃N₄'s was at 100 K.", "at_300_k_w_per_m_k": 0.775, "along_x_y_and_z_at_300_k_w_per_m_k": [0.812, 0.728, 0.786], "by_temperature_w_per_m_k": {"100 K": 0.39, "150 K": 0.534, "200 K": 0.641, "250 K": 0.719, "300 K": 0.775, "400 K": 0.846, "500 K": 0.886, "600 K": 0.91}}, "dielectric_response": {"method": "Perturbation theory in r²SCAN+rVV10 by our DFT code, on a shifted 2×2×2 mesh, with the ions' part from the harmonic modes at Γ. One soft mode can dominate that part in a cell.", "known_error": "These weren't themselves checked against measurements. In 356 oxide cells both constants were a median 2% above those of a method in VASP, whose static constant erred by about 25% against measured oxides. That one was 1.6 to 1.8 times too high for five of nine films with much La or Zr, and only 0.4 to 0.6 of the four highest measured constants, those of Nb₂O₅, SrTa₂O₆, LaLuO₃ and a bismuth borate.", "electronic_dielectric_constant": 4.21, "static_dielectric_constant": 18.4, "mean_born_charges_e": {"Al": 2.93, "Hf": 4.58, "La": 4.19, "N": -2.85, "O": -2.39}}, "run_times": ["r²SCAN+rVV10 relaxation, perturbation theory with a field and Allen–Feldman sums in our DFT code (101 atoms): 849 s on 16 vCPUs (AMD EPYC)."]}